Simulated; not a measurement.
{"step": "H2O* + O* → 2 OH*", "face": "Ru(10-15)", "about": "Part of a network of reactions for the thermal atomic layer deposition of Ru on itself. The slab was cut from the crystal at rev-vdW-DF2's lattice (a = 2.711, c = 4.276 Å), and is 7.2 Å thick, with its lowest 50% of atoms held. It has narrow (0001) terraces, between steps of both close-packed sorts. In rev-vdW-DF2's tests of this slab with Cl, CO and an adatom, a finer k-mesh than the energies' moved an energy of adsorption by up to 0.01 eV (0.6%), a wider cell (where the site was the same) by 0.01 eV (0.6%), and more held layers by 0.13 eV (7.0%), where the percentages are of those energies' mean size.", "method": "Plane-wave PAW DFT in our DFT code. rev-vdW-DF2 made the structures and vibrations, from starts that learned potentials proposed, and r²SCAN+rVV10, optB88-vdW and RPBE are single points on those structures. optB88-vdW is close kin to rev-vdW-DF2, so their agreement shows little, and RPBE has no dispersion, so it binds large fragments too weakly. A star marks what is adsorbed. Each fragment is alone in its cell on a clean face, where a film that grows is crowded and rough. Energies are electronic, with no zero-point energy unless they say so. The slab is Ru80, with its lowest 40 atoms held, in a cell of 1.35 nm² by 22.5 Å, with a dipole correction. Its k-mesh is 2×2 shifted for structures and 3×3 for energies, which are extrapolated from a Gaussian smearing of 0.2 eV. Each energy had a search for lower electronic states. rev-vdW-DF2's also tested for a magnet, and the other methods have spin only where it found one. Wavenumbers are with the slab held still, so by the reduced mass the stretch of a bond to one of its atoms is too low, by up to about half where that atom is much the lighter. Reactants and products are each at their lowest found, and apart, from runs that aren't among those timed here. Atoms count as bonded within 1.22 times the sum of their covalent radii plus 0.1 Å, and hollows of different stacking aren't told apart.", "search": "The learned potential PET-MAD began 18 scans and 40 guesses with the bonds half made, and refined the lowest, which it also tried at 24 other places. Another learned potential climbed from 32 copies of the lowest tops. DFT tried 3 of the lowest paths, and a lower one may exist. Moves between sites and conformers are taken to be faster than the step. One calculator jumped between all these structures, which is the likely cause of any warning on its trajectory's energy.", "known_errors": ["Against 15 barriers of small molecules on Ru, Rh, Ir and NiAl, derived from measurements (three are those of functionals that match molecular beams, one of them RPBE), the mean absolute error was 0.41 eV (46% of the mean size) in rev-vdW-DF2, 0.50 (55%) in r²SCAN+rVV10, 0.35 (39%) in optB88-vdW and 0.16 (18%) in RPBE. On average rev-vdW-DF2 put the 7 from the gas 0.56 eV (77%) too low, the 5 splittings on the surface 0.29 eV (31%) too low and the 3 recombinations 0.28 eV (22%) too high. In rev-vdW-DF2, 29 differences between them of over 0.2 eV (0.87 on average) were 58% off, and 86% had the right sign. So rev-vdW-DF2 missed our pass mark (0.2 eV and 25%, with differences under 50% off and 85% right in sign). RPBE met it. Trends between faces are barely tested. No measured case had a halogen, a precursor or a large ligand, or was on Mo or a silicide.", "A random 162 steps were searched again on PET-MAD alone, about three times as hard and from another seed. In rev-vdW-DF2 its top was over 0.1 eV lower (about 14% of a typical barrier) in 24, and that much higher in 11. Only 10 of the lower ones were converged saddles that lead to the products, and those were at most 0.5 eV lower.", "As a test of the program alone, VASP made r²SCAN+rVV10 single points on the same structures for 1099 steps of smaller fragments without spin. Its barriers differed from our DFT code's by a mean 0.004 eV (0.6% of their mean size), and by at most 0.03."], "outcome": "The top is a saddle that was converged on DFT's forces, with a negative curvature along its mode. DFT relaxations from its two sides gave the structures before and after it. Those could stop at 0.05 eV/Å, so either may be a shelf and no true minimum.", "top_above_the_reactants_eV": {"rev-vdW-DF2": 0.48, "r²SCAN+rVV10": 0.53, "optB88-vdW": 0.45, "RPBE": 0.71, "range": "0.26 eV, 48% of their mean size (0.08 eV without RPBE)"}, "reaction_energy_eV": {"rev-vdW-DF2": -0.44, "r²SCAN+rVV10": -0.48, "optB88-vdW": -0.46, "RPBE": -0.44, "range": "0.04 eV, 9% of their mean size (0.04 eV without RPBE)", "signs": "agree"}, "rates": {"about": "By transition-state theory, at kT/h over the highest in free energy of the top and the two sides, with no tunnelling, diffusion or count of equivalent paths. Where two fragments meet, a constant is per site, and is to be multiplied by both coverages. The adsorbate's atoms vibrate harmonically on a rigid slab, with imaginary modes and those under 50 cm⁻¹ raised to that, which understates the entropy of what is loosely bound.", "°C": [200, 300, 400], "forward": {"rev-vdW-DF2_zero_point_change_to_the_top_eV": -0.1, "rev-vdW-DF2_prefactor_over_the_top_at_300_°C_per_s": "3.6e+11", "log10_rate_constant_per_s": {"rev-vdW-DF2": [7.6, 8.2, 8.7], "r²SCAN+rVV10": [7.1, 7.8, 8.4], "optB88-vdW": [7.9, 8.5, 8.9], "RPBE": [5.1, 6.2, 7.0], "range": [2.8, 2.3, 1.9], "range_without_RPBE": [0.8, 0.7, 0.5]}}, "backward": {"rev-vdW-DF2_zero_point_change_to_the_top_eV": -0.1, "rev-vdW-DF2_prefactor_over_the_top_at_300_°C_per_s": "1.4e+12", "log10_rate_constant_per_s": {"rev-vdW-DF2": [3.5, 5.0, 6.0], "r²SCAN+rVV10": [2.6, 4.2, 5.4], "optB88-vdW": [3.5, 5.0, 6.1], "RPBE": [1.0, 3.0, 4.3], "range": [2.5, 2.0, 1.8], "range_without_RPBE": [0.9, 0.8, 0.7]}}}, "in_rev-vdW-DF2": {"apart": {"H2O*": "O to 1 Ru", "O*": "O to 2 Ru", "OH*": "O to 2 Ru"}, "along_the_path": {"before": {"eV_against_the_top_on_the_structures_mesh": -0.34, "parting_O1–H2_Å": 0.99, "forming_H2–O4_Å": 2.0, "bonded": "O to 1 Ru; O to 2 Ru"}, "top": {"eV_against_the_top_on_the_structures_mesh": 0.0, "parting_O1–H2_Å": 1.22, "forming_H2–O4_Å": 1.23, "bonded": "O to 2 Ru (×2)"}, "after": {"eV_against_the_top_on_the_structures_mesh": -0.12, "parting_O1–H2_Å": 1.69, "forming_H2–O4_Å": 1.01, "bonded": "O to 2 Ru (×2)"}}, "at_the_top": {"bonds_to_the_slab_Å": {"O1–Ru(s)": [2.31, 2.32], "O4–Ru(s)": [1.99, 1.99]}, "own_bonds_Å": {"O1–H2": 1.22, "O1–H3": 0.98, "H2–O4": 1.23}, "bader_charge_e": -0.94, "bader_charges_e": {"O1": -1.12, "H2": 0.61, "H3": 0.55, "O4": -0.98}, "work_function_eV": {"clean": 4.87, "with_it": 4.76}, "d_band_centre_of_the_bonded_atoms_when_clean_eV": -1.45, "largest_move_of_a_slab_atom_Å": 0.15, "wavenumbers_cm-1": "942i 122 195 310 354 502 503 627 746 1210 1452 3615", "structure_Å": "O1 0.00 0.00 0.91; H2 1.18 0.13 1.18; H3 -0.56 -0.06 1.71; O4 2.41 0.26 1.25; Ru(s) -0.77 1.24 -0.88; Ru(s) -0.47 -1.39 -0.88; Ru(s) 2.91 1.76 0.05; Ru(s) 3.22 -1.10 0.05"}}, "run_times": ["a search for a fragment's poses with the learned potential PET-MAD (83 atoms): 184 s on 16 vCPUs (AMD EPYC).", "a search for a step's saddles with the learned potential PET-MAD (84 atoms): 907 s on 16 vCPUs (AMD EPYC).", "rev-vdW-DF2 search for a saddle and its ends in our DFT code, with the learned potential PET-MAD choosing the steps (84 atoms): 2,222 s on 16 vCPUs (Intel Xeon).", "rev-vdW-DF2 relaxation of a slab in our DFT code (80 atoms): 45 s on 16 vCPUs (AMD EPYC).", "rev-vdW-DF2 single point on a slab in our DFT code, with a search for lower electronic states, 3 runs (80 to 84 atoms): 29 to 1,532 s each on 16 vCPUs (AMD EPYC, Intel Xeon).", "r²SCAN+rVV10 single point on a slab in our DFT code, with a search for lower electronic states, 2 runs (80 to 84 atoms): 156 to 815 s each on 16 vCPUs (AMD EPYC, Intel Xeon).", "optB88-vdW single point on a slab in our DFT code, with a search for lower electronic states, 2 runs (80 to 84 atoms): 54 to 143 s each on 16 vCPUs (AMD EPYC).", "RPBE single point on a slab in our DFT code, with a search for lower electronic states, 2 runs (80 to 84 atoms): 37 s each on 16 vCPUs (AMD EPYC).", "searches for saddles and their ends with a learned potential, and not DFT (84 atoms): 16 s on one shared H100.", "rev-vdW-DF2 force constants of an adsorbate by finite differences in our DFT code (84 atoms): 540 s on 16 vCPUs (AMD EPYC)."]}